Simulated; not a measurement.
{"film": "amorphous Ga–Zn oxide (Ga:Zn = 2:1)", "defect": "an added H₂ molecule", "series": "H₂ molecules in amorphous Ga–Zn oxide (Ga:Zn = 2:1), from site to site", "method": "Plane-wave PAW DFT in our DFT code, at the one k-point (¼, ¼, ¼) and at the film's own fixed lattice. r²SCAN found the structures, with the middle of a smooth cutoff at 330 eV in the searches and then at 540 eV. HSE06, DD-PBE0 and HISS are single points at those structures, at 510 eV. DD-PBE0 has 1/ε∞ = 0.313 of exact exchange, by the film's calculated ε∞, and HISS is a double range-separated hybrid. An even number of electrons was relaxed without spin, and then tested for a lower magnetic state in r²SCAN, but in the hybrids only at saddles with a narrow gap. \"HSE06, relaxed\" is no single point, but has each structure converged again in HSE06. At each charge DFT relaxed starting structures about the site, and for a full shell that stayed there a learned potential proposed more. The lowest form at the site was taken, which needn't be the lowest in the cell. Where hops were searched, it then settled, step by step, into any lower minimum that it reaches with its electrons kept, either over less than 0.2 eV or, if that minimum is no hop away, by a way no higher than its lowest hop. Values are for the settled form unless they say otherwise. Only intact H₂ was searched, and a split pair may lie lower. Its turning is treated as a harmonic vibration, which is crude in a wide void. A formation energy has the Fermi level at the conduction edge, counts O from ½O₂ and H from ½H₂ at rest, and has Kumagai and Oba's correction for a charge's images. A level (q/q′) is the Fermi level at which those charges tie. Levels are counted from the same method's conduction edge in the perfect cell, with its atoms at rest, so a negative one is in the gap and a positive one in the band. That edge is at Γ, from a 2×2×2 mesh. Electrons that spread over more than a quarter of the atoms are the band's, and give no value. Atoms' shares and charges, lengths and harmonic wavenumbers are r²SCAN's. A free energy adds the ideal gas and three modes for each atom that comes or goes, and no other change in the film's vibrations or edges. To see whether the glass itself had relaxed, each full shell's form was undone, with any missing O put back in the best of up to 25 holes. A form one hop away wasn't, and may include such a gain. It's the end of one of the lowest few hops, and others may end lower. In, Ga and Zn count as bonded to O within 2.65, 2.35 and 2.5 Å, and to H within 2.45, 2.2 and 2.25. A bond to O is broken or made if it passes that by 0.15 Å on both sides. Coordinates are in Å from the O, the vacant site, the H or the middle of two H.", "film's_making": "The film is modelled by 8 cubic, periodic and stoichiometric cells of 168 atoms, with no surface and no hydrogen of their own. A learned potential cooled each from a melt, at 10 K/ps from 1,900 to 700 K, at no pressure. r²SCAN relaxed the cells to zero pressure, though a cube keeps a shear stress of about 1 GPa, and aged them: it put a vacancy (neutral, and +2) or a proton at each O, or a hydride beside each metal atom, relaxed, undid that and relaxed again, and kept any form that was over 0.04 eV lower with no O–O or metal–metal bond. A wider search can still find lower ones. A sputtered or ALD film isn't made so, and its structure may differ.", "known_errors": "At 34 sites r²SCAN's search was repeated with twice the effort and another seed. Of their 60 forms, 49 kept their energy within 0.05 eV. Seven came out lower, by up to 0.4 eV (about 30% of r²SCAN's gap), and four higher, by up to 0.75. Forms in five compositions were relaxed again in cells eight times as large, in r²SCAN at the lower cutoff and with no new search. Some bare vacancies then gave their electrons to the band, and fell by 0.4 to 1.5 eV (30% of r²SCAN's gap or more), so the small cell can hold forms that a film wouldn't. They were all three neutral ones whose filled level lay within 0.3 eV of the conduction edge, three of 13 from there to 0.7, and seven of nine at +1 within 0.6, but none of 13 deeper forms. With electrons kept at the defect, 39 levels moved by 0.05 eV (root mean square; 4% of that gap), and 81 formation energies by 0.06, but 20 others, in which more than five atoms move over 0.5 Å, by 0.18 (15%). At the same structures, 16 r²SCAN levels differed in VASP by 0.04 eV, and 40 formation energies by 0.07 (root mean squares; 3 and 5% of the gap). From each method's conduction edge, 29 levels lay on average 0.57 eV higher in r²SCAN than in the RPA with G₀W₀'s edge, and 0.40 higher in HSE06 (19 and 14% of G₀W₀'s gap). DD-PBE0's and HISS's differed from the RPA's by 2 and 5% of it (root mean squares), though their gaps are 17% wider.", "lab_check": "We found no measured energy of H₂ in such a film, so that is unchecked. In crystalline ZnO, r²SCAN's harmonic H–H stretch was 1.4% under the one that measured lines imply.", "cell": {"atoms": "Ga48 Zn24 O96", "side_Å": 12.79, "film's_density_g/cm³": 5.08}, "site": "cell 5, site 141, an O that was chosen beside its cell's widest void", "cell's_gap_eV": {"r²SCAN": 2.04, "HSE06": 3.27, "DD-PBE0": 4.62, "HISS": 4.23, "HSE06, relaxed": 3.29}, "charges": [{"charge": "0", "starting_structures": "33, of which 4 went to another place or bonding", "hydrogen_is": "H₂", "hydrogen": [{"nearest_O_Å": 2.526, "other_H_Å": 0.746, "Bader_charge_e": -0.01}, {"nearest_O_Å": 2.47, "other_H_Å": 0.746, "Bader_charge_e": 0.0}], "from_the_chosen_site_Å": 2.77, "film's_change": {"furthest_move": "O by 0.04 Å"}, "atoms_within_3.5_Å_xyz": "H -0.19 0.31 0.05; H 0.19 -0.31 -0.05; O 0.42 -2.77 -0.20; O -0.31 2.61 1.09; O -2.17 -1.45 1.54; O 3.10 0.20 0.29; Zn -1.39 -2.79 0.39; O -0.17 2.56 -1.95; Ga 0.01 -2.57 -1.96; Ga 0.52 3.27 -0.39; O -2.05 0.04 -2.66; O 0.62 -1.21 -3.07; O 1.67 0.80 2.85; Ga 0.39 2.07 2.66; Ga 2.69 -0.63 2.06", "H's_wavenumbers_cm⁻¹": [4343, 388, 342, 232, 201, 188], "formation_energy_eV": {"r²SCAN": -0.02, "HSE06": 0.07, "DD-PBE0": 0.06, "HISS": 0.04, "HSE06, relaxed": 0.07}, "to_add_for_a_free_energy_eV": {"for its H, against 0.05 bar of H₂": {"100 °C": 0.52, "250 °C": 0.7, "400 °C": 0.87}}}], "note_on_the_runs": "A run of rough relaxations has up to four, with the time of all and the steps of the longest.", "run_times": ["rough r²SCAN relaxations of a search, in our DFT code, 11 runs (168 to 170 atoms): 62 to 1,029 s each on 4 vCPUs (AMD EPYC, Intel Xeon).", "relaxations with a learned potential, and not DFT (170 atoms): 6 s on one shared H100.", "r²SCAN relaxation and single point, in our DFT code, 2 runs (168 to 170 atoms): 351 to 637 s each on 8 vCPUs (Intel Xeon).", "single points in HSE06, DD-PBE0, HISS, with the search for lower states, in our DFT code, 2 runs (168 to 170 atoms): 46 to 61 s each on one H100.", "HSE06 relaxation and single point, in our DFT code, 2 runs (168 to 170 atoms): 25 to 32 s each on one H100.", "r²SCAN force constants by finite differences, in our DFT code (170 atoms): 993 s on 8 vCPUs (Intel Xeon).", "the molecule H₂ in each method, in our DFT code (2 atoms): 56 s on one H200.", "single points in r²SCAN, HSE06, DD-PBE0, HISS, with the search for lower states, in our DFT code (168 atoms): 124 s on one H100.", "single points in HSE06, with the search for lower states, in our DFT code (168 atoms): 37 s on one H100."]}